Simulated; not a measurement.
{"material": "amorphous SiO₂/largely crystalline HfO₂ with an oxide layer of W", "family": "dipole layers between amorphous silica and largely crystalline hafnia", "design": {"dopant": "W", "codopant": null, "share": 50}, "added_cations_1e14_per_cm2": {"W": 7.26}, "method": "Learned potentials made this structure. NEP89 quenched the two films, and PET-MAD relaxed them, and then, with every mass set to 25 u, melted the middle of the stack at 5000 K, held it at 3200 K for 4.5 ps, cooled it to 1400 K in 9 ps and then to 100 K, and relaxed it. r²SCAN at 500 eV (PAW, Γ point, dipole correction) then relaxed it for up to 12 steps, towards 0.12 eV/Å. Atoms tagged 0 stayed where the potentials put them, and those tagged 2 moved as one body. The undoped stacks' and crystalline oxides' values were calculated beforehand in the DFT code, with the same PAW files. A threshold shift is the vacuum step of a blank, which is the same stack with a layer of HfO₂, less this stack's.", "check_against_measurements": "This method missed its check: for six elements, differences between mean shifts were 0.32 V off, where 0.25 was allowed and predicting no change gives 0.44. That supports a large change's direction, and not its size. The other quantities are unchecked. No measured shift was compared for W.", "limits": "There is no silicon channel, gate metal or fixed charge, and the layer was put at the interface by hand. The potentials have no explicit long-range electrostatics. PET-MAD's energies favour large dipoles more than r²SCAN's do, so it probably exaggerates differences between layers. The slab's free faces can set its gap. The melt's height is fixed by an assumed volume for each oxide, which the added thickness mostly repeats.", "note": "This is one small glass. Its step scatters from glass to glass by 0.6 to 1.2 V, depending on the layer, so only the mean of many is a prediction. A state's shares are as the DFT code divides it among the atoms, and another division would give other shares.", "zero_of_the_shifts": "The blank only adds HfO₂ to HfO₂, which should shift nothing, yet its vacuum step lies 0.26 ± 0.05 V from that of the stack with no layer, for an unknown cause. So the zero of these shifts is unsure by about that much, and those from the blank were mostly more negative than the measured ones. This layer's mean shift is negative from the blank and positive from the stack with no layer, so the calculation doesn't show which way it moves a threshold.", "threshold_shift_of_all_cells_V": {"mean": -0.239, "standard_error": 0.08, "cells": 127, "mean_from_the_stack_with_no_layer": 0.022}, "r2SCAN": {"vacuum_step_hafnia_less_silica_eV": -1.169, "slab_gap_eV": 2.452, "highest_filled_state_shares": {"O": 0.94, "Si": 0.0, "Hf": 0.06, "W": 0.01}, "lowest_empty_state_shares": {"O": 0.37, "Si": 0.02, "Hf": 0.01, "W": 0.6}, "threshold_shift_V": -0.35, "largest_force_left_eV_per_angstrom": 0.113, "dopants": {"W": {"effective_coordination_number": 4.59, "oxygen_bond_angstrom": 1.844, "share_of_its_oxygens_on_Si": 0.12, "share_of_its_oxygens_on_Hf": 0.52}}, "Si_O_Si_bridges": 46, "oxygens_on_one_Si": 4, "O_O_bonds": 0}, "structure_from_the_learned_potentials": {"cell_angstrom": [10.5, 10.5, 31.0], "elements": "O Si O Si O O O Si O O Si Si O O Si Si O Si O Si O O O O O O Si O O Si Si O Si O O O O O O O O O Si O Si Si Si Si O O O O O O O O Si Si O O O O Si Si O O Si O O O O Si O O Hf O Hf O O O O O O O Hf Hf O Hf O O O O O O O O O O O Hf O Hf O O O Hf Hf O Hf O Hf O O O O Hf O O O O O Hf Hf Hf O Hf O Hf O O O O O Hf Hf O Hf Hf Hf O Hf O Hf O O O W O W O O O O O O W O W O O O O O O W W O W O O O O O O O W", "tags": "10011010111001110001011000111001110010000001100101111000100010110011111012112111111111122212211122222221211122212221212122211111222121122221112211111111111111111111111111111111", "positions_angstrom": [[6.444, 1.554, 12.33], [8.084, 5.656, 6.703], [2.458, 1.23, 7.9], [2.005, 0.426, 11.797], [3.987, 6.015, 10.012], [4.621, 7.228, 5.608], [2.48, 3.097, 9.937], [8.967, 0.831, 7.288], [3.199, 9.876, 11.422], [5.347, 8.343, 10.533], [2.97, 3.245, 11.464], [7.81, 8.662, 6.905], [7.625, 8.585, 8.538], [8.269, 7.031, 10.668], [2.992, 6.21, 11.297], [6.526, 9.176, 9.743], [8.011, 5.58, 8.332], [2.859, 3.557, 5.87], [8.404, 7.239, 6.376], [8.306, 7.194, 12.304], [5.014, 1.647, 7.346], [9.321, 8.301, 12.902], [9.194, 3.379, 13.034], [6.356, 9.006, 6.273], [0.539, 3.223, 8.068], [4.599, 8.04, 8.072], [6.019, 2.716, 11.302], [9.284, 4.631, 10.503], [3.705, 7.296, 12.266], [5.016, 5.669, 6.022], [3.93, 6.607, 8.498], [7.207, 9.888, 11.083], [1.223, 7.391, 9.297], [2.575, 4.768, 11.938], [9.648, 1.973, 6.339], [4.716, 5.544, 7.6], [1.205, 0.753, 10.409], [10.43, 6.488, 9.056], [6.643, 5.344, 5.938], [5.637, 10.237, 8.861], [2.336, 6.854, 8.256], [2.965, 3.714, 7.482], [6.07, 1.26, 8.493], [7.032, 3.941, 11.538], [4.316, 8.728, 11.763], [10.417, 3.417, 6.549], [4.815, 8.59, 6.542], [9.901, 9.743, 12.377], [9.85, 0.458, 8.582], [9.766, 9.545, 10.79], [8.9, 0.465, 12.728], [2.432, 1.933, 12.276], [1.669, 7.013, 10.807], [3.967, 4.629, 5.275], [7.546, 1.38, 7.846], [0.984, 8.976, 9.147], [7.298, 0.222, 12.534], [3.644, 0.997, 6.757], [3.87, 9.921, 6.327], [9.304, 4.615, 6.318], [4.56, 3.238, 11.636], [1.226, 3.705, 5.567], [8.988, 5.965, 9.592], [8.534, 4.347, 11.912], [8.76, 9.914, 6.5], [3.258, 1.998, 5.511], [0.194, 10.23, 9.69], [5.15, 9.383, 12.958], [6.046, 2.228, 9.769], [9.056, 6.599, 17.53], [0.92, 10.16, 12.764], [2.073, 2.758, 8.434], [7.889, 3.236, 18.137], [3.247, 9.097, 23.903], [1.542, 8.853, 20.455], [8.591, 8.914, 18.178], [1.495, 7.983, 24.188], [1.519, 10.347, 21.85], [1.475, 2.377, 22.16], [0.952, 9.308, 18.181], [6.741, 9.818, 20.208], [6.727, 2.334, 20.31], [4.919, 2.603, 22.079], [0.977, 6.765, 17.383], [3.126, 6.072, 21.577], [3.075, 1.165, 21.436], [5.043, 5.129, 21.858], [10.246, 0.07, 25.291], [8.494, 4.168, 25.717], [4.993, 4.167, 25.725], [9.785, 5.01, 19.597], [8.497, 1.362, 25.666], [1.497, 9.422, 25.715], [4.872, 10.494, 21.762], [6.496, 5.834, 17.316], [8.559, 10.432, 21.854], [10.244, 9.098, 23.902], [8.494, 9.42, 25.717], [4.995, 6.61, 25.668], [3.246, 5.317, 25.293], [10.242, 1.32, 23.706], [3.247, 0.067, 25.294], [1.492, 6.611, 25.66], [9.78, 2.111, 19.773], [1.491, 1.363, 25.664], [10.341, 1.192, 21.628], [8.601, 8.956, 20.418], [10.321, 7.619, 20.091], [6.745, 0.068, 25.293], [3.248, 3.848, 23.902], [8.493, 2.732, 24.191], [8.611, 2.473, 22.068], [6.741, 3.848, 23.904], [3.247, 1.321, 23.711], [4.996, 9.418, 25.72], [10.272, 6.223, 21.599], [6.74, 6.571, 23.711], [2.472, 0.733, 14.784], [6.743, 9.099, 23.901], [1.398, 5.16, 21.526], [10.245, 6.57, 23.707], [8.494, 7.983, 24.191], [6.744, 5.316, 25.295], [0.576, 0.91, 18.57], [5.239, 7.72, 21.874], [6.734, 0.835, 21.652], [8.543, 5.107, 21.761], [6.833, 6.289, 21.581], [1.498, 4.169, 25.717], [3.246, 6.571, 23.71], [4.998, 1.361, 25.67], [3.164, 10.04, 19.969], [8.496, 6.609, 25.661], [4.833, 8.975, 20.314], [8.431, 3.518, 20.328], [10.246, 3.846, 23.902], [4.995, 7.98, 24.192], [1.497, 2.732, 24.19], [10.246, 5.317, 25.29], [10.08, 4.059, 16.794], [3.102, 2.955, 18.414], [0.1, 1.305, 16.693], [4.994, 2.73, 24.194], [6.744, 1.322, 23.71], [10.381, 5.584, 14.627], [6.86, 7.402, 13.094], [0.113, 5.23, 17.991], [8.6, 5.703, 12.798], [6.165, 8.526, 14.389], [1.834, 1.909, 19.76], [5.16, 3.713, 18.242], [6.083, 2.517, 16.055], [5.587, 8.306, 18.31], [2.846, 3.226, 16.32], [10.311, 10.18, 20.096], [9.63, 4.079, 14.76], [7.95, 4.303, 15.551], [5.174, 3.652, 20.521], [1.483, 7.641, 22.096], [3.568, 4.46, 20.062], [8.444, 7.696, 22.041], [2.416, 1.17, 17.543], [0.56, 2.903, 14.743], [7.387, 7.233, 19.738], [1.738, 1.846, 15.836], [10.203, 8.221, 17.358], [4.696, 8.052, 15.112], [7.07, 7.465, 17.797], [7.145, 8.154, 16.023], [7.061, 10.158, 14.094], [4.276, 2.052, 19.843], [10.105, 8.75, 15.761], [3.199, 7.501, 20.173], [1.622, 4.403, 18.415], [6.663, 4.758, 20.112], [6.646, 3.792, 17.037]]}, "structure_after_r2SCAN": {"cell_angstrom": [10.5, 10.5, 31.0], "elements": "O Si O Si O O O Si O O Si Si O O Si Si O Si O Si O O O O O O Si O O Si Si O Si O O O O O O O O O Si O Si Si Si Si O O O O O O O O Si Si O O O O Si Si O O Si O O O O Si O O Hf O Hf O O O O O O O Hf Hf O Hf O O O O O O O O O O O Hf O Hf O O O Hf Hf O Hf O Hf O O O O Hf O O O O O Hf Hf Hf O Hf O Hf O O O O O Hf Hf O Hf Hf Hf O Hf O Hf O O O W O W O O O O O O W O W O O O O O O W W O W O O O O O O O W", "tags": "10011010111001110001011000111001110010000001100101111000100010110011111012112111111111122212211122222221211122212221212122211111222121122221112211111111111111111111111111111111", "positions_angstrom": [[6.348, 1.402, 12.386], [8.084, 5.656, 6.703], [2.458, 1.23, 7.9], [2.092, 0.375, 11.794], [3.996, 6.011, 10.006], [4.621, 7.228, 5.608], [2.544, 3.09, 9.918], [8.967, 0.831, 7.288], [3.299, 9.812, 11.51], [5.375, 8.3, 10.508], [3.087, 3.233, 11.429], [7.81, 8.662, 6.905], [7.625, 8.585, 8.538], [8.313, 6.932, 10.682], [3.014, 6.19, 11.3], [6.531, 9.164, 9.728], [8.011, 5.58, 8.332], [2.859, 3.557, 5.87], [8.404, 7.239, 6.376], [8.431, 7.031, 12.312], [5.014, 1.647, 7.346], [9.36, 8.244, 12.87], [9.738, 3.217, 12.725], [6.356, 9.006, 6.273], [0.539, 3.223, 8.068], [4.599, 8.04, 8.072], [6.109, 2.629, 11.361], [9.338, 4.532, 10.367], [3.76, 7.234, 12.289], [5.016, 5.669, 6.022], [3.93, 6.607, 8.498], [7.236, 9.855, 11.055], [1.226, 7.389, 9.302], [2.627, 4.73, 11.923], [9.648, 1.973, 6.339], [4.716, 5.544, 7.6], [1.286, 0.705, 10.403], [10.43, 6.488, 9.056], [6.643, 5.344, 5.938], [5.637, 10.237, 8.861], [2.336, 6.854, 8.256], [2.965, 3.714, 7.482], [6.07, 1.26, 8.493], [7.274, 3.696, 11.691], [4.418, 8.647, 11.803], [10.417, 3.417, 6.549], [4.815, 8.59, 6.542], [9.919, 9.716, 12.37], [9.85, 0.458, 8.582], [9.783, 9.562, 10.784], [8.874, 0.399, 12.736], [2.598, 1.88, 12.197], [1.692, 7.003, 10.811], [3.967, 4.629, 5.275], [7.546, 1.38, 7.846], [0.984, 8.976, 9.147], [7.265, 0.099, 12.55], [3.644, 0.997, 6.757], [3.87, 9.921, 6.327], [9.304, 4.615, 6.318], [4.684, 3.302, 11.619], [1.226, 3.705, 5.567], [9.011, 5.918, 9.57], [8.788, 4.202, 11.845], [8.76, 9.914, 6.5], [3.258, 1.998, 5.511], [0.215, 10.241, 9.686], [5.389, 9.178, 12.959], [6.104, 2.18, 9.811], [9.871, 6.08, 17.204], [0.938, 10.173, 12.749], [2.073, 2.758, 8.434], [8.724, 2.669, 17.827], [4.154, 8.471, 23.593], [2.433, 8.273, 20.144], [9.435, 8.383, 17.855], [2.402, 7.357, 23.879], [2.405, 9.746, 21.539], [2.376, 1.778, 21.841], [1.786, 8.794, 17.793], [7.637, 9.248, 19.916], [7.585, 1.754, 19.982], [5.836, 2.007, 21.768], [1.804, 6.247, 17.04], [3.999, 5.482, 21.275], [3.959, 0.57, 21.116], [5.925, 4.524, 21.574], [11.152, -0.556, 24.981], [9.401, 3.542, 25.408], [5.9, 3.541, 25.415], [10.603, 4.462, 19.281], [9.404, 0.736, 25.356], [2.404, 8.796, 25.405], [5.763, 9.923, 21.448], [7.306, 5.32, 17.042], [9.468, 9.836, 21.542], [11.151, 8.472, 23.592], [9.401, 8.794, 25.407], [5.901, 5.984, 25.358], [4.153, 4.691, 24.984], [11.149, 0.694, 23.397], [4.154, -0.559, 24.984], [2.399, 5.986, 25.35], [10.643, 1.546, 19.452], [2.398, 0.737, 25.354], [11.238, 0.61, 21.309], [9.494, 8.384, 20.106], [11.221, 7.038, 19.746], [7.652, -0.558, 24.984], [4.154, 3.222, 23.593], [9.4, 2.106, 23.882], [9.484, 1.864, 21.747], [7.648, 3.223, 23.594], [4.154, 0.695, 23.402], [5.902, 8.793, 25.411], [11.15, 5.638, 21.28], [7.646, 5.945, 23.402], [3.141, 0.351, 14.384], [7.649, 8.473, 23.592], [2.271, 4.568, 21.201], [11.152, 5.944, 23.397], [9.4, 7.357, 23.881], [7.65, 4.691, 24.986], [1.421, 0.367, 18.229], [6.139, 7.122, 21.577], [7.638, 0.258, 21.34], [9.422, 4.508, 21.458], [7.728, 5.699, 21.275], [2.405, 3.544, 25.407], [4.153, 5.945, 23.4], [5.905, 0.736, 25.36], [4.048, 9.46, 19.647], [9.403, 5.983, 25.351], [5.717, 8.394, 20.034], [9.296, 2.926, 20.014], [11.153, 3.22, 23.592], [5.902, 7.355, 23.882], [2.404, 2.106, 23.88], [11.153, 4.692, 24.98], [10.863, 3.599, 16.479], [3.92, 2.437, 18.105], [0.877, 0.858, 16.381], [5.901, 2.105, 23.884], [7.65, 0.697, 23.4], [11.045, 5.219, 14.305], [6.988, 7.126, 13.108], [0.933, 4.732, 17.688], [8.898, 5.554, 12.744], [6.468, 8.356, 14.419], [2.687, 1.318, 19.436], [5.968, 3.164, 17.924], [6.951, 1.971, 15.766], [6.391, 7.72, 18.087], [3.607, 2.786, 15.98], [11.207, 9.611, 19.774], [10.334, 3.696, 14.456], [8.686, 3.872, 15.283], [6.038, 3.083, 20.229], [2.368, 7.042, 21.775], [4.436, 3.915, 19.766], [9.357, 7.098, 21.719], [3.202, 0.716, 17.156], [1.24, 2.503, 14.4], [8.26, 6.668, 19.431], [2.458, 1.452, 15.492], [11.038, 7.7, 17.009], [5.077, 8.055, 15.342], [7.886, 6.942, 17.509], [7.717, 7.745, 15.787], [7.173, 10.04, 14.164], [5.111, 1.513, 19.534], [10.896, 8.217, 15.412], [4.09, 6.923, 19.888], [2.434, 3.882, 18.108], [7.523, 4.182, 19.797], [7.469, 3.248, 16.76]]}, "run_times": ["melt and quench of 2 cells with the learned potential PET-MAD, 64 runs (176 atoms): 2,266 to 5,828 s each on 4 vCPUs (AMD EPYC, Intel Xeon).", "r²SCAN relaxation, 126 runs (176 atoms): 113 to 816 s each on 16 vCPUs (AMD EPYC, Intel Xeon).", "HSE06 single point, 4 runs (176 atoms): 574 to 992 s each on 16 vCPUs (AMD EPYC, Intel Xeon).", "r²SCAN relaxation (176 atoms): 554 s on 16 vCPUs (AMD EPYC)."]}